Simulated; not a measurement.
{"formula": "LiAg2CuCl4", "space_group": "Pmn2_1", "property": "orbital make-up of the electronic states", "method": {"name": "r²SCAN, with Löwdin's projections of the states", "program": "our DFT code", "known_error": "In our tests on 61 crystals, our DFT code and VASP agreed within 0.05 eV on a centre and 1 point on a share nine times in ten, but another choice of orbitals often changes a share by 10 to 60% of itself, and typically moves a centre by 0.1 eV, or by 0.3 for an early metal's d and 0.7 for a metal's p."}, "notes": ["Our DFT code projects the states on free atoms' orbitals, made orthogonal by Löwdin's method, and our own script averages over energy, so counts and shares are approximate.", "A shell's centre is the mean energy of the middle 80% of its filled states, over all its element's atoms, and its marks are the means around their 10% and 90% points. Its count includes its share of the bonds, so a formally empty shell has one too.", "Energies are from the valence-band top, and states are counted down to −12 eV, or −17 for Cl 3p. A shell may have gaps between its marks, so its centre is a mean and needn't be a level. Weight in a distant band can pull a mark far out, and the centre too.", "The shares of the highest filled and the lowest empty state are means over any states that are degenerate with them. Those within 0.3 eV can differ, since a flatter band nearby can outweigh that state.", "The remaining notes are on the crystal's structure and ground state.", "r²SCAN binds monovalent Cu in halides too weakly against divalent Cu and the metal, by 0.3 to 0.5 eV for each Cu atom in our tests against measurement. So it makes the real CuCl, CuBr and CuI unstable, and halides with less Cu too stable.", "r²SCAN puts Cu's and Ag's filled d levels too high, so such a compound's gap is typically 1 to 2 eV too narrow, and can close."], "caution": "Some of these results are doubtful; see the notes after them.", "structure": {"cell": {"a": 7.771, "b": 7.115, "c": 6.631}, "sites": [["Li", "2a", 0, 0.1642, 0], ["Ag", "4b", 0.247, 0.6775, 0.0155], ["Cu", "2a", 0, 0.8391, 0.4969], ["Cl", "2a", 0, 0.1334, 0.354], ["Cl", "2a", 0, 0.8662, 0.8465], ["Cl", "4b", 0.246, 0.673, 0.4038]], "relaxed_in": "r²SCAN", "starting_structure": "a calculated one from the Alexandria database"}, "values": {"filled_shells": {"Ag 4d": {"electrons_per_atom": 9.9, "centre_eV": -3.0, "lower_mark_eV": -4.9, "upper_mark_eV": -2.0}, "Cu 3d": {"electrons_per_atom": 9.9, "centre_eV": -0.4, "lower_mark_eV": -2.5, "upper_mark_eV": -0.1}, "Cl 3p": {"electrons_per_atom": 5.6, "centre_eV": -4.32, "lower_mark_eV": -5.4, "upper_mark_eV": -1.8}}, "shares_within_0.3_eV_of_the_valence_band_top_percent": {"Cu 3d": 82, "Cl 3p": 14, "Ag 4d": 2, "the rest": 2}, "shares_within_0.3_eV_of_the_conduction_band_bottom_percent": {"Cl 3p": 6, "Cu 3d": 1, "the rest": 92}, "shares_of_the_highest_filled_state_percent": {"Cu 3d": 75, "Cl 3p": 19, "Ag 4d": 5, "the rest": 2}, "shares_of_the_lowest_empty_state_percent": {"Cl 3p": 3, "Cu 3d": 1, "the rest": 96}}, "ground_state": {"method": "r²SCAN", "program": "our DFT code", "energy_above_hull_meV_per_atom": 39, "magnetic_order": "none"}, "notes_on_the_results": {"notes": ["The rest of the states lies in shells that aren't named, such as most elements' outer s, or in no orbital, as between the atoms. At the conduction-band bottom it is so large that the named shells are a poor description. Most metals' empty p shells aren't projected on, so their neighbours' counts and shares take in part of that weight."]}, "run_times": {"this_property": ["Our DFT code, r²SCAN single point with density of states (16 atoms, 4×4×4 k-mesh, 504-point k-mesh for the density of states): 1.8 min on 16 vCPUs (Intel Xeon)."]}}